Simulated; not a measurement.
{"formula": "B2S2O9", "space_group": "C2", "property": "shifts of the vibrations at Γ with pressure", "method": {"name": "harmonic modes at Γ, from force constants by displacements in r²SCAN+rVV10, in cells with 2% less and more volume, with the shape and atoms relaxed", "program": "The DFT code, with our own scripts for the modes and their slopes", "known_error": "In our tests on 14 insulators without moments, half of 62 measured slopes, all under 10 cm⁻¹ per GPa, were met within 0.4, and nine in ten within 1.1."}, "notes": ["A Grüneisen parameter is −d ln ν/d ln V, and a slope is that times the frequency over the bulk modulus, both at zero pressure and 0 K.", "In our tests, two codes' Grüneisen parameters differed by up to 0.15 for lines above 170 cm⁻¹, and mostly by up to 0.4 for those from 90 to 150, and none under 90 was compared. For a line near 90 cm⁻¹ that pressure softens fast, they were −5.9 and −4.4.", "Polar modes are taken at their transverse frequencies.", "The cell's angles change too, so the axes' changes needn't add up to the volume's.", "The remaining notes are on the crystal's structure and ground state.", "The gap in r²SCAN+rVV10 is typically 20 to 30% too narrow, by our tests."], "structure": {"cell": {"a": 7.769, "b": 4.151, "c": 8.459, "beta": 95.16}, "sites": [["B", "4c", 0.0019, 0, 0.8536], ["S", "4c", 0.1679, 0.4986, 0.7291], ["O", "2a", 0, 0.8552, 0], ["O", "4c", 0.0361, 0.7659, 0.7253], ["O", "4c", 0.1321, 0.2671, 0.8615], ["O", "4c", 0.166, 0.1614, 0.208], ["O", "4c", 0.1685, 0.3501, 0.5798]], "relaxed_in": "r²SCAN+rVV10", "starting_structure": "a calculated one from the Materials Project"}, "values": {"highest_mode_slope_cm-1_per_GPa": 5.3, "highest_mode_gruneisen_parameter": 0.11, "least_gruneisen_parameter_of_modes_from_50_cm-1": -0.06, "modes": [{"frequency_cm-1": 101, "symmetry": "A", "allowed_in": "Raman and infrared", "gruneisen_parameter": 1.4, "slope_cm-1_per_GPa": 4.7, "kinetic_energy_and_motion": "O 64%, S 29%"}, {"frequency_cm-1": 105, "symmetry": "B", "allowed_in": "Raman and infrared", "gruneisen_parameter": 1.5, "slope_cm-1_per_GPa": 5.3, "kinetic_energy_and_motion": "O 67%, S 27%"}, {"frequency_cm-1": 164, "symmetry": "A", "allowed_in": "Raman and infrared", "gruneisen_parameter": 1.4, "slope_cm-1_per_GPa": 8.1, "kinetic_energy_and_motion": "O 73%, S 26%"}, {"frequency_cm-1": 202, "symmetry": "B", "allowed_in": "Raman and infrared", "gruneisen_parameter": 1.33, "slope_cm-1_per_GPa": 9.1, "kinetic_energy_and_motion": "O 98%"}, {"frequency_cm-1": 214, "symmetry": "A", "allowed_in": "Raman and infrared", "gruneisen_parameter": 1.54, "slope_cm-1_per_GPa": 11.1, "kinetic_energy_and_motion": "O 93%"}, {"frequency_cm-1": 252, "symmetry": "B", "allowed_in": "Raman and infrared", "gruneisen_parameter": 0.57, "slope_cm-1_per_GPa": 4.8, "kinetic_energy_and_motion": "O 95%"}, {"frequency_cm-1": 281, "symmetry": "A", "allowed_in": "Raman and infrared", "gruneisen_parameter": 0.8, "slope_cm-1_per_GPa": 7.6, "kinetic_energy_and_motion": "O 92%"}, {"frequency_cm-1": 299, "symmetry": "B", "allowed_in": "Raman and infrared", "gruneisen_parameter": 0.37, "slope_cm-1_per_GPa": 3.7, "kinetic_energy_and_motion": "O 94%"}, {"frequency_cm-1": 325, "symmetry": "A", "allowed_in": "Raman and infrared", "gruneisen_parameter": 0.31, "slope_cm-1_per_GPa": 3.5, "kinetic_energy_and_motion": "O 94%"}, {"frequency_cm-1": 372, "symmetry": "B", "allowed_in": "Raman and infrared", "gruneisen_parameter": 0.36, "slope_cm-1_per_GPa": 4.6, "kinetic_energy_and_motion": "O 93%"}, {"frequency_cm-1": 465, "symmetry": "A", "allowed_in": "Raman and infrared", "gruneisen_parameter": 0.26, "slope_cm-1_per_GPa": 4.0, "kinetic_energy_and_motion": "O 95%"}, {"frequency_cm-1": 466, "symmetry": "B", "allowed_in": "Raman and infrared", "gruneisen_parameter": 0.16, "slope_cm-1_per_GPa": 2.6, "kinetic_energy_and_motion": "O 93%"}, {"frequency_cm-1": 519, "symmetry": "A", "allowed_in": "Raman and infrared", "gruneisen_parameter": 0.37, "slope_cm-1_per_GPa": 6.5, "kinetic_energy_and_motion": "O 90%"}, {"frequency_cm-1": 520, "symmetry": "B", "allowed_in": "Raman and infrared", "gruneisen_parameter": 0.13, "slope_cm-1_per_GPa": 2.2, "kinetic_energy_and_motion": "O 50%, S 26%, B 24%"}, {"frequency_cm-1": 549, "symmetry": "A", "allowed_in": "Raman and infrared", "gruneisen_parameter": 0.17, "slope_cm-1_per_GPa": 3.2, "kinetic_energy_and_motion": "O 57%, S 23%, B 20%"}, {"frequency_cm-1": 556, "symmetry": "B", "allowed_in": "Raman and infrared", "gruneisen_parameter": 0.13, "slope_cm-1_per_GPa": 2.4, "kinetic_energy_and_motion": "O 58%, S 25%, B 18%"}, {"frequency_cm-1": 609, "symmetry": "A", "allowed_in": "Raman and infrared", "gruneisen_parameter": 0.21, "slope_cm-1_per_GPa": 4.4, "kinetic_energy_and_motion": "O 83%"}, {"frequency_cm-1": 615, "symmetry": "B", "allowed_in": "Raman and infrared", "gruneisen_parameter": 0.25, "slope_cm-1_per_GPa": 5.1, "kinetic_energy_and_motion": "O 88%"}, {"frequency_cm-1": 629, "symmetry": "A", "allowed_in": "Raman and infrared", "gruneisen_parameter": 0.15, "slope_cm-1_per_GPa": 3.2, "kinetic_energy_and_motion": "O 58%, B 22%, S 20%"}, {"frequency_cm-1": 650, "symmetry": "B", "allowed_in": "Raman and infrared", "gruneisen_parameter": 0.14, "slope_cm-1_per_GPa": 3.2, "kinetic_energy_and_motion": "O 66%, S 23%"}, {"frequency_cm-1": 657, "symmetry": "A", "allowed_in": "Raman and infrared", "gruneisen_parameter": 0.15, "slope_cm-1_per_GPa": 3.4, "kinetic_energy_and_motion": "O 73%, S 20%"}, {"frequency_cm-1": 674, "symmetry": "B", "allowed_in": "Raman and infrared", "gruneisen_parameter": 0.17, "slope_cm-1_per_GPa": 3.9, "kinetic_energy_and_motion": "O 57%, B 41%"}, {"frequency_cm-1": 767, "symmetry": "B", "allowed_in": "Raman and infrared", "gruneisen_parameter": 0.25, "slope_cm-1_per_GPa": 6.5, "kinetic_energy_and_motion": "O 48%, B 48%; stretches B–O"}, {"frequency_cm-1": 773, "symmetry": "A", "allowed_in": "Raman and infrared", "gruneisen_parameter": 0.25, "slope_cm-1_per_GPa": 6.7, "kinetic_energy_and_motion": "B 52%, O 45%; stretches B–O"}, {"frequency_cm-1": 835, "symmetry": "B", "allowed_in": "Raman and infrared", "gruneisen_parameter": 0.16, "slope_cm-1_per_GPa": 4.5, "kinetic_energy_and_motion": "O 54%, B 42%; stretches B–O"}, {"frequency_cm-1": 851, "symmetry": "A", "allowed_in": "Raman and infrared", "gruneisen_parameter": 0.2, "slope_cm-1_per_GPa": 5.7, "kinetic_energy_and_motion": "O 55%, B 43%; stretches B–O"}, {"frequency_cm-1": 980, "symmetry": "A", "allowed_in": "Raman and infrared", "gruneisen_parameter": 0.12, "slope_cm-1_per_GPa": 4.1, "kinetic_energy_and_motion": "O 49%, S 38%; stretches S–O"}, {"frequency_cm-1": 985, "symmetry": "B", "allowed_in": "Raman and infrared", "gruneisen_parameter": 0.1, "slope_cm-1_per_GPa": 3.2, "kinetic_energy_and_motion": "O 54%, S 35%; stretches S–O"}, {"frequency_cm-1": 998, "symmetry": "B", "allowed_in": "Raman and infrared", "gruneisen_parameter": 0.13, "slope_cm-1_per_GPa": 4.3, "kinetic_energy_and_motion": "O 53%, S 38%; stretches S–O"}, {"frequency_cm-1": 1022, "symmetry": "A", "allowed_in": "Raman and infrared", "gruneisen_parameter": 0.15, "slope_cm-1_per_GPa": 5.3, "kinetic_energy_and_motion": "O 50%, S 35%, B 15%; stretches S–O"}, {"frequency_cm-1": 1024, "symmetry": "A", "allowed_in": "Raman and infrared", "gruneisen_parameter": 0.07, "slope_cm-1_per_GPa": 2.6, "kinetic_energy_and_motion": "O 89%; stretches S–O"}, {"frequency_cm-1": 1040, "symmetry": "B", "allowed_in": "Raman and infrared", "gruneisen_parameter": 0.03, "slope_cm-1_per_GPa": 1.1, "kinetic_energy_and_motion": "O 93%; stretches S–O"}, {"frequency_cm-1": 1210, "symmetry": "A", "allowed_in": "Raman and infrared", "gruneisen_parameter": 0.11, "slope_cm-1_per_GPa": 4.6, "kinetic_energy_and_motion": "B 78%, O 22%; stretches B–O"}, {"frequency_cm-1": 1287, "symmetry": "B", "allowed_in": "Raman and infrared", "gruneisen_parameter": -0.06, "slope_cm-1_per_GPa": -2.7, "kinetic_energy_and_motion": "O 57%, B 38%; stretches B–O"}, {"frequency_cm-1": 1413, "symmetry": "B", "allowed_in": "Raman and infrared", "gruneisen_parameter": 0.08, "slope_cm-1_per_GPa": 3.8, "kinetic_energy_and_motion": "O 58%, S 35%; stretches S–O"}, {"frequency_cm-1": 1447, "symmetry": "A", "allowed_in": "Raman and infrared", "gruneisen_parameter": 0.11, "slope_cm-1_per_GPa": 5.3, "kinetic_energy_and_motion": "O 57%, S 42%; stretches S–O"}], "bulk_modulus_GPa": 30, "percent_change_of_axes_for_1_percent_of_volume": {"a": 0.04, "b": 0.19, "c": 0.75}}, "ground_state": {"method": "r²SCAN+rVV10", "program": "dft", "energy_above_hull_meV_per_atom": 0, "magnetic_order": "none"}, "notes_on_the_results": {"notes": ["A separate calculation of its harmonic spectrum, by frozen waves, found no imaginary mode at its own wavevectors."]}, "run_times": {"this_property": ["r²SCAN+rVV10 relaxation in a fixed cell, 9 runs (13 atoms, 300 k-points): from 11 s (1 step) to 23 s (6 steps) on 16 vCPUs (AMD EPYC), summing to 2.5 min.", "r²SCAN+rVV10 finite-difference Γ-point phonons with their ground state, 3 runs (13 atoms, 72 k-points): 56 to 71 s each on 16 vCPUs (AMD EPYC), summing to 3.1 min.", "Together these used 90 vCPU-minutes."]}}